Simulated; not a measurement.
{"step": "CHN(CH)CH2CH2N* → CHN(CH)CH2CHN* + H*", "face": "CoSi₂(110)", "about": "Part of a network of reactions for the thermal atomic layer deposition of CoSi2 on itself. The slab was cut from the crystal at rev-vdW-DF2's lattice (a = 5.349 Å), and is 7.6 Å thick, with its lowest 60% of atoms held and Co and Si outermost. In rev-vdW-DF2 its surface energy is 16% above that of the lowest face that was tried, (111), at chemical potentials midway between those of the film's equilibria with its two neighbouring solids. In rev-vdW-DF2's tests of this slab with Cl, CO and an adatom, a finer k-mesh than the energies' moved an energy of adsorption by up to 0.03 eV (1.8%), a wider cell (where the site was the same) by 0.02 eV (1.3%), and more held layers by 0.03 eV (1.8%), where the percentages are of those energies' mean size.", "method": "Plane-wave PAW DFT in our DFT code. rev-vdW-DF2 made the structures and vibrations, from starts that learned potentials proposed, and r²SCAN+rVV10, optB88-vdW and RPBE are single points on those structures. optB88-vdW is close kin to rev-vdW-DF2, so their agreement shows little, and RPBE has no dispersion, so it binds large fragments too weakly. A star marks what is adsorbed. Each fragment is alone in its cell on a clean face, where a film that grows is crowded and rough. Energies are electronic, with no zero-point energy unless they say so. The slab is Co30Si60, with its lowest 54 atoms held, in a cell of 1.21 nm² by 25 Å, with a dipole correction. Its k-mesh is 2×2 shifted for structures and 3×3 shifted for energies, which are extrapolated from a Gaussian smearing of 0.2 eV. Each energy had a search for lower electronic states. rev-vdW-DF2's also tested for a magnet, and the other methods have spin only where it found one. Wavenumbers are with the slab held still, so by the reduced mass the stretch of a bond to one of its atoms is too low, by up to about half where that atom is much the lighter. Reactants and products are each at their lowest found, and apart, from runs that aren't among those timed here. Atoms count as bonded within 1.22 times the sum of their covalent radii plus 0.1 Å, and hollows of different stacking aren't told apart.", "search": "The learned potential PET-MAD began 18 scans and 40 guesses with the bonds half made, and refined the lowest, which it also tried at 24 other places. Another learned potential climbed from 32 copies of the lowest tops. DFT tried 1 of the lowest paths, and a lower one may exist. Moves between sites and conformers are taken to be faster than the step. One calculator jumped between all these structures, which is the likely cause of any warning on its trajectory's energy.", "known_errors": ["Against 15 barriers of small molecules on Ru, Rh, Ir and NiAl, derived from measurements (three are those of functionals that match molecular beams, one of them RPBE), the mean absolute error was 0.41 eV (46% of the mean size) in rev-vdW-DF2, 0.50 (55%) in r²SCAN+rVV10, 0.35 (39%) in optB88-vdW and 0.16 (18%) in RPBE. On average rev-vdW-DF2 put the 7 from the gas 0.56 eV (77%) too low, the 5 splittings on the surface 0.29 eV (31%) too low and the 3 recombinations 0.28 eV (22%) too high. In rev-vdW-DF2, 29 differences between them of over 0.2 eV (0.87 on average) were 58% off, and 86% had the right sign. So rev-vdW-DF2 missed our pass mark (0.2 eV and 25%, with differences under 50% off and 85% right in sign). RPBE met it. Trends between faces are barely tested. No measured case had a halogen, a precursor or a large ligand, or was on Mo or a silicide.", "A random 162 steps were searched again on PET-MAD alone, about three times as hard and from another seed. In rev-vdW-DF2 its top was over 0.1 eV lower (about 14% of a typical barrier) in 24, and that much higher in 11. Only 10 of the lower ones were converged saddles that lead to the products, and those were at most 0.5 eV lower.", "As a test of the program alone, VASP made r²SCAN+rVV10 single points on the same structures for 1099 steps of smaller fragments without spin. Its barriers differed from our DFT code's by a mean 0.004 eV (0.6% of their mean size), and by at most 0.03."], "outcome": "The top is a saddle that was converged on DFT's forces, with a negative curvature along its mode. DFT relaxations from its two sides gave the structures before and after it. Those could stop at 0.05 eV/Å, so either may be a shelf and no true minimum.", "top_above_the_reactants_eV": {"rev-vdW-DF2": 1.42, "r²SCAN+rVV10": 1.42, "optB88-vdW": 1.53, "RPBE": 1.56, "range": "0.14 eV, 9% of their mean size (0.11 eV without RPBE)"}, "reaction_energy_eV": {"rev-vdW-DF2": 0.9, "r²SCAN+rVV10": 0.83, "optB88-vdW": 0.98, "RPBE": 1.1, "range": "0.27 eV, 28% of their mean size (0.15 eV without RPBE)", "signs": "agree"}, "rates": {"about": "By transition-state theory, at kT/h over the highest in free energy of the top and the two sides, with no tunnelling, diffusion or count of equivalent paths. Where two fragments meet, a constant is per site, and is to be multiplied by both coverages. The adsorbate's atoms vibrate harmonically on a rigid slab, with imaginary modes and those under 50 cm⁻¹ raised to that, which understates the entropy of what is loosely bound.", "°C": [200, 300, 400], "forward": {"rev-vdW-DF2_zero_point_change_to_the_top_eV": -0.19, "rev-vdW-DF2_prefactor_over_the_top_at_300_°C_per_s": "5.5e+12", "log10_rate_constant_per_s": {"rev-vdW-DF2": [-0.5, 1.9, 3.5], "r²SCAN+rVV10": [-0.5, 1.9, 3.6], "optB88-vdW": [-1.7, 0.9, 2.7], "RPBE": [-1.9, 0.7, 2.5], "range": [1.4, 1.2, 1.1], "range_without_RPBE": [1.2, 1.0, 0.9]}}, "backward": {"rev-vdW-DF2_zero_point_change_to_the_top_eV": -0.03, "rev-vdW-DF2_prefactor_over_the_top_at_300_°C_per_s": "1.4e+13", "log10_rate_constant_per_s": {"rev-vdW-DF2": [7.9, 8.9, 9.5], "r²SCAN+rVV10": [7.2, 8.2, 9.0], "optB88-vdW": [7.5, 8.6, 9.3], "RPBE": [8.6, 9.5, 10.0], "range": [1.4, 1.3, 1.0], "range_without_RPBE": [0.7, 0.7, 0.5]}}}, "in_rev-vdW-DF2": {"apart": {"CHN(CH)CH2CH2N*": "C to 1 Co and 1 Si (×2); N to 2 Si", "CHN(CH)CH2CHN*": "C to 1 Co and 1 Si; N to 1 Si; C to 2 Si; N to 1 Co and 1 Si", "H*": "H to 1 Co and 1 Si"}, "along_the_path": {"before": {"eV_against_the_top_on_the_structures_mesh": -1.22, "parting_C9–H10_Å": 1.1, "bonded": "C to 2 Si; C to 1 Co; N to 2 Si"}, "top": {"eV_against_the_top_on_the_structures_mesh": 0.0, "parting_C9–H10_Å": 1.77, "bonded": "C to 2 Si; C to 1 Co; H to 1 Co; N to 2 Si"}, "after": {"eV_against_the_top_on_the_structures_mesh": -0.11, "parting_C9–H10_Å": 2.38, "bonded": "C to 2 Si; C to 1 Co; H to 1 Co and 1 Si; N to 2 Si"}}, "at_the_top": {"bonds_to_the_slab_Å": {"C1–Si(s)": [1.91, 2.02], "C4–Co(s)": [1.84], "H10–Co(s)": [1.58], "N12–Si(s)": [1.85, 1.85]}, "own_bonds_Å": {"C1–N3": 1.45, "N3–C4": 1.35, "N3–C6": 1.46, "C6–C9": 1.51, "C9–N12": 1.34}, "bader_charge_e": -2.56, "bader_charges_e": {"C1": -0.82, "N3": -1.08, "C4": 0.22, "C6": 0.34, "C9": 0.49, "N12": -1.73}, "work_function_eV": {"clean": 5.09, "with_it": 4.12}, "d_band_centre_of_the_bonded_atoms_when_clean_eV": -1.17, "largest_move_of_a_slab_atom_Å": 0.2, "wavenumbers_cm-1": "570i 139 187 234 301 326 362 375 391 483 565 619 625 680 740 803 836 854 875 924 977 1068 1150 1170 1231 1276 1322 1349 1373 1406 1498 2904 2914 2958 3001 3010", "structure_Å": "C1 0.00 0.00 1.37; H2 0.41 -0.78 2.03; N3 -0.83 0.91 2.14; C4 -2.08 1.21 1.72; H5 -2.59 1.83 2.47; C6 -0.22 1.89 3.03; H7 -0.94 2.15 3.83; H8 0.70 1.50 3.48; C9 0.09 3.11 2.19; H10 1.36 2.30 1.27; H11 0.83 3.81 2.60; N12 -0.72 3.58 1.22; Si(s) -1.07 -0.58 -0.10; Si(s) 1.48 0.52 0.10; Co(s) -2.87 0.87 0.09; Co(s) 2.21 2.70 0.00; Si(s) -2.13 3.10 0.11; Si(s) 0.37 4.15 -0.15"}}, "run_times": ["a search for a fragment's poses with the learned potential PET-MAD (102 atoms): 968 s on 16 vCPUs (Intel Xeon).", "a search for a step's saddles with the learned potential PET-MAD (102 atoms): 1,156 s on 16 vCPUs (AMD EPYC).", "rev-vdW-DF2 search for a saddle and its ends in our DFT code, with the learned potential PET-MAD choosing the steps (102 atoms): 427 s on 16 vCPUs (AMD EPYC).", "rev-vdW-DF2 relaxation of a slab in our DFT code (90 atoms): 25 s on 16 vCPUs (AMD EPYC).", "rev-vdW-DF2 single point on a slab in our DFT code, with a search for lower electronic states, 3 runs (90 to 102 atoms): 59 to 470 s each on 16 vCPUs (AMD EPYC, Intel Xeon).", "r²SCAN+rVV10 single point on a slab in our DFT code, with a search for lower electronic states, 2 runs (90 to 102 atoms): 132 to 294 s each on 16 vCPUs (AMD EPYC, Intel Xeon).", "optB88-vdW single point on a slab in our DFT code, with a search for lower electronic states, 2 runs (90 to 102 atoms): 44 to 154 s each on 16 vCPUs (AMD EPYC, Intel Xeon).", "RPBE single point on a slab in our DFT code, with a search for lower electronic states, 2 runs (90 to 102 atoms): 38 to 43 s each on 16 vCPUs (AMD EPYC).", "searches for saddles and their ends with a learned potential, and not DFT (102 atoms): 11 s on one shared H100.", "rev-vdW-DF2 force constants of an adsorbate by finite differences in our DFT code, 2 runs (102 atoms): 534 to 586 s each on 16 vCPUs (AMD EPYC)."]}